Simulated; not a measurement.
{"formula": "BaZnIn3", "space_group": "I4mm", "property": "orbital make-up of the electronic states", "method": {"name": "r²SCAN, with Löwdin's projections of the states", "program": "our DFT code", "known_error": "In our tests on 61 crystals, our DFT code and VASP agreed within 0.05 eV on a centre and 1 point on a share nine times in ten, but another choice of orbitals often changes a share by 10 to 60% of itself, and typically moves a centre by 0.1 eV, or by 0.3 for an early metal's d and 0.7 for a metal's p."}, "notes": ["Our DFT code projects the states on free atoms' orbitals, made orthogonal by Löwdin's method, and our own script averages over energy, so counts and shares are approximate.", "A shell's centre is the mean energy of the middle 80% of its filled states, over all its element's atoms, and its marks are the means around their 10% and 90% points. Its count includes its share of the bonds, so a formally empty shell has one too.", "In our tests against measurement (in arXiv:1505.05245 and arXiv:2007.11150), r²SCAN put the d states of Zn and Cd 1.6 to 3.2 eV too high.", "Energies are from the Fermi level, and states are counted down to −17 eV. A shell may have gaps between its marks, so its centre is a mean and needn't be a level. Weight in a distant band can pull a mark far out, and the centre too.", "Densities of states are of both spins, and are converged to about 5%, except beside narrow peaks and in dips. Those at the Fermi level are averaged over about 0.1 eV, so beside a steep edge they take in its tail.", "The rest of the states lies in shells that aren't named, such as most elements' outer s, or in no orbital, as between the atoms. Most metals' empty p shells aren't projected on, so their neighbours' counts and shares take in part of that weight.", "The empty d shell of Ba is projected on for the shares, and not for the counts.", "The d shell of Ba is wide enough to take in part of the neighbours' states, so its weight at the Fermi level can be too high.", "These states are calculated without spin–orbit coupling, which would split Ba 5p and In 5p."], "caution": "The crystal's structure or ground state is in some doubt; see the notes after the results.", "structure": {"cell": {"a": 4.781, "c": 11.999}, "sites": [["Ba", "2a", 0, 0, 0], ["Zn", "2a", 0, 0, 0.3855], ["In", "2a", 0, 0, 0.6099], ["In", "4b", 0, 0.5, 0.2611]], "relaxed_in": "r²SCAN", "starting_structure": "a calculated one from the Materials Project"}, "values": {"filled_shells": {"Ba 5p": {"electrons_per_atom": 6.0, "centre_eV": -13.86, "lower_mark_eV": -14.0, "upper_mark_eV": -13.5}, "Zn 3d": {"electrons_per_atom": 10.0, "centre_eV": -7.48, "lower_mark_eV": -7.6, "upper_mark_eV": -7.3}, "In 5s": {"electrons_per_atom": 1.3, "centre_eV": -5.37, "lower_mark_eV": -8.3, "upper_mark_eV": -1.8}, "In 5p": {"electrons_per_atom": 2.5, "centre_eV": -2.63, "lower_mark_eV": -7.3, "upper_mark_eV": -0.5}}, "states_at_the_fermi_level_per_eV_per_atom": 0.37, "mean_states_per_eV_per_atom_in_ranges_from_the_fermi_level": {"−1.5 to 0 eV": 0.51, "−0.3 to 0 eV": 0.36, "0 to 0.3 eV": 0.32, "0 to 1.5 eV": 0.32}, "shares_at_the_fermi_level_percent": {"In 5p": 60, "Ba 5d": 22, "In 5s": 9, "the rest": 9}, "states_at_the_fermi_level_per_eV_per_atom_of_its_element": {"Ba 5d": 0.4, "Zn 3d": 0.009, "In 5s": 0.058, "In 5p": 0.37}}, "ground_state": {"method": "r²SCAN", "program": "our DFT code", "energy_above_hull_meV_per_atom": 0, "magnetic_order": "none"}, "notes_on_the_results": {"notes": ["Within 1.5 eV of the Fermi level the density of states, per eV and atom and averaged over about 0.1 eV, is highest (0.72) at −1.45 eV. It stays above half of that from −1.73 to −0.23 eV, which reaches beyond those 1.5 eV. Within 1.5 eV of the Fermi level it is lowest (0.15) at +0.80 eV.", "The remaining notes are on the crystal's structure and ground state.", "Learned potentials relaxed some other structures of this formula and put them higher, and DFT didn't calculate them, so one may still be lower."]}, "run_times": {"this_property": ["Our DFT code, r²SCAN single point with density of states, 2 runs (5 atoms, 8×8×8 k-mesh, 15×15×15 k-mesh for the density of states): 57 to 70 s each on 4 vCPUs (AMD EPYC).", "Of these, the runs added for the analysis of the shells (methods run: r²SCAN) used 4.7 vCPU-minutes.", "Of these, the runs added for the analysis of the Fermi level (methods run: r²SCAN) used 3.8 vCPU-minutes.", "A calculation may also rest on runs that weren't added for it."]}}